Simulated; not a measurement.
{"formula": "Hf2Ti4C3P3", "space_group": "C2/c", "property": "electric field gradients and quadrupole couplings", "method": {"name": "r²SCAN", "program": "dft", "known_error": "In our tests on 74 crystals, 83 quadrupole couplings of various elements lay typically 10% from the measured ones, and within 25% four times in five, though small ones can be far off."}, "notes": ["The gradients are for atoms at rest. Vzz is the tensor's principal value of largest size. A coupling is the size of eQVzz/h, for the isotope's tabulated quadrupole moment Q (Stone, IAEA, INDC(NDS)-0833, 2021). A site's number counts its element's sites in the structure's order.", "Spin–orbit coupling is left out, which can move the gradients at and beside Hf. In our tests it moved some heavy elements' by next to nothing, and Bi's in Bi₂Se₃ by over half."], "caution": "Some of these results are doubtful; see the notes after them.", "values": {"sites": {"Hf": {"Vzz_1e21_V_per_m2": -8.56, "asymmetry": 0.22, "isotope": "177Hf", "quadrupole_coupling_size_MHz": 698, "highest_NQR_line_MHz": 149}, "Ti1": {"Vzz_1e21_V_per_m2": -0.64, "asymmetry": 0.77, "Vzz_axis": "at 32° to its shortest bond (to C)", "isotope": "49Ti", "quadrupole_coupling_size_MHz": 3.8, "highest_NQR_line_MHz": 0.763}, "Ti2": {"Vzz_1e21_V_per_m2": -0.62, "asymmetry": 0.8, "Vzz_axis": "at 35° to its shortest bond (to C)", "isotope": "49Ti", "quadrupole_coupling_size_MHz": 3.73, "highest_NQR_line_MHz": 0.745}, "C1": {"Vzz_1e21_V_per_m2": -0.55, "asymmetry": 0.61}, "C2": {"Vzz_1e21_V_per_m2": 0.39, "asymmetry": 0.34}, "P1": {"Vzz_1e21_V_per_m2": 2.21, "asymmetry": 0.81}, "P2": {"Vzz_1e21_V_per_m2": 2.2, "asymmetry": 0.78}}}, "structure": {"cell": {"a": 9.834, "b": 5.674, "c": 12.062, "beta": 105.74}, "sites": [["Hf", "8f", 0.048, 0.0835, 0.8934], ["Ti", "8f", 0.1172, 0.4179, 0.1009], ["Ti", "8f", 0.2158, 0.4163, 0.3991], ["C", "4c", 0.25, 0.25, 0], ["C", "8f", 0.0854, 0.2562, 0.5], ["P", "4e", 0, 0.566, 0.25], ["P", "8f", 0.1755, 0.0922, 0.2504]], "relaxed_in": "r²SCAN", "starting_structure": "a calculated one from the Open Quantum Materials Database"}, "ground_state": {"method": "r²SCAN", "program": "dft", "energy_above_hull_meV_per_atom": 50, "magnetic_order": "none"}, "notes_on_the_results": {"notes": ["At Hf, C1, C2, P1 and P2, a coarser mesh of k-points may change the gradient by up to a quarter, or by 0.04 × 10²¹ V/m² where it is small.", "Where the asymmetry is near 1, Vzz's sign and axis say little."]}, "run_times": {"this_property": ["r²SCAN single point with electric field gradients, 2 runs (24 atoms): 26 s (288 k-points) and 57 s (576 k-points) on 16 vCPUs (Intel Xeon)."]}}